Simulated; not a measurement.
{"formula": "InAlN2", "space_group": "Pna2_1", "property": "refractive index and optical absorption", "method": {"name": "r²SCAN by independent particles, moved to HSE06's gap, without excitons, local fields, phonons or spin–orbit coupling", "program": "dft", "known_error": "In our tests on 54 crystals with direct gaps over 1.2 eV, it missed the refractive index measured below the gap by 3% on average, while Abbe numbers were about a quarter too high, and absorption near the edge was often only half the measured."}, "notes": ["The onsets share the error of HSE06's gap. In our tests on 150 semiconductors to which it gave 1 to 4 eV, HSE06 missed the measured gap by 0.3 eV on average, and was up to about 1 eV too narrow in ionic ones.", "The remaining notes are on the crystal's structure and ground state.", "The gap in r²SCAN is typically 20 to 30% too narrow, by our tests."], "structure": {"cell": {"a": 5.715, "b": 6.646, "c": 5.359}, "sites": [["In", "4a", 0.0907, 0.1235, 0], ["Al", "4a", 0.0761, 0.6256, 0.0029], ["N", "4a", 0.0596, 0.6032, 0.3544], ["N", "4a", 0.1042, 0.147, 0.4061]], "relaxed_in": "r²SCAN", "starting_structure": "a calculated one from the Materials Project"}, "values": {"refractive_index_at_long_wavelengths": 2.26, "electronic_permittivity": 5.09, "refractive_index_at_589_nm": 2.36, "refractive_index_at_589_nm_by_polarisation": {"along a": 2.32, "along b": 2.37, "along c": 2.39}, "birefringence_at_long_wavelengths": 0.054, "birefringence_at_589_nm": 0.068, "abbe_number": 13, "onset_of_direct_absorption_at_1_per_μm_eV": 2.8, "onset_above_band_gap_eV": 0.02, "onset_of_direct_absorption_at_10_per_μm_eV": 3.63, "direct_absorption_at_589_nm_per_μm": 0, "efficiency_of_an_ideal_solar_cell_0.5_μm_thick_by_direct_absorption_percent": 7.0}, "ground_state": {"method": "r²SCAN", "program": "dft", "energy_above_hull_meV_per_atom": 13, "magnetic_order": "none"}, "notes_on_the_results": {"notes": ["Every transition is moved up by 0.74 eV, which makes the least direct gap 2.78 eV, as in HSE06. That is also its band gap.", "The transition across r²SCAN's least direct gap, at Γ, is allowed: its Kane energy 2|p|²/m is 8.5 eV, as a mean over polarisations (7.9 along a, 8.6 along b and 9.1 along c). That is summed over the 3 transitions within about 0.03 eV of the lowest.", "The polarisations' onsets lie close together: their spread, from where one reaches 1 per μm to where all do, is 0.03 eV.", "Up to 10 eV, the mean ε₂, smoothed, has peaks of 6.4 at 6.1 eV and 5.7 at 8.1 eV.", "Sunlight (AM1.5G) offers 3.3 mA/cm² above the band gap of 2.78 eV, of which a film 500 nm thick on a mirror, with no reflection at its front, absorbs 3.1. With only the radiative loss of a perfect absorber with that gap, a film's efficiency would be 7.0%."]}, "run_times": {"this_property": ["HSE06 single point with band energies (16 atoms, 54 k-points, bands at 2 k-points): 39 s on 16 vCPUs (AMD EPYC).", "r²SCAN single point with independent-particle optics, 2 runs (16 atoms, 96 k-points): 21 s (1 k-point for the optics, 23 empty bands) and 2.9 min (46 empty bands) on 4 vCPUs.", "Together these used 23 vCPU-minutes."]}}